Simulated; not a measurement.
{"formula": "MgSe", "space_group": "P6_3mc", "property": "point defect", "of": {"defect": "interstitial Li"}, "method": {"name": "r²SCAN+rVV10 supercell at one k-point, searched from several starting structures in PBEsol, corrected for its size, and set against HSE06's band edges", "program": "VASP 6.6.1, with our DFT code for the band edges and the permittivity, and pydefect 0.10.1 for the correction", "known_error": "This sort of defect wasn't checked systematically, but donors' levels deeper than 0.1 eV were 0.4 eV from measured ones on average, and anion vacancies' 0.6 eV; formation energies were 0.5 eV off for Schottky and Frenkel pairs, nearly all in halides, and a like calculation of neutral oxygen vacancies was 0.8 eV off."}, "notes": ["Charges from +1 to −1 were calculated, in a supercell of 48 atoms whose images lie 10.8 Å apart. There, at one mean-value k-point, away from Γ, VASP relaxed seven defect structures with PBEsol, and then, with r²SCAN+rVV10, the best at each charge that the defect held. A relaxation stops, often at its first step in the second functional, once it is predicted to gain under 4 meV more in the first or 8 meV in the second, and that gain is counted. One that runs out of steps may have up to 50 meV left. The size correction (after Kumagai and Oba) uses a static permittivity of 6.5 to 7.0 by axis.", "The remaining notes are on the crystal's structure and ground state.", "A real form can lie above another if it is made at high pressure or temperature. DFT can also misrank two forms, as r²SCAN puts rutile above anatase, and hcp Co above bcc.", "The gap in r²SCAN+rVV10 is typically 20 to 30% too narrow, by our tests."], "caution": "Some of these results are doubtful; see the notes after them.", "structure": {"cell": {"a": 4.208, "c": 6.791}, "sites": [["Mg", "2b", "1/3", "2/3", 0], ["Se", "2b", "1/3", "2/3", 0.3787]], "relaxed_in": "r²SCAN+rVV10", "starting_structure": "a calculated one from the Materials Project"}, "values": {"host_band_gap_eV": 3.69, "stable_charges": [1, 0], "transition_levels": [{"charges": "+1/0", "above_valence_band_eV": 3.62, "below_conduction_band_eV": 0.07, "kind": "shallow donor"}], "formation_energy_with_fermi_level_at_valence_band_top_eV": {"+1": -2.13, "0": 1.49}, "formation_energy_with_fermi_level_in_mid_gap_eV": -0.29, "growth_for_these_energies": {"favours_the_defect": "most", "chemical_potentials_from_elements_at_0_K_eV": {"Li": -0.68}, "in_equilibrium_with": ["elemental Mg", "solid Li₂Se from the Materials Project"]}}, "ground_state": {"method": "r²SCAN+rVV10", "program": "our DFT code", "energy_above_hull_meV_per_atom": 19, "magnetic_order": "none"}, "notes_on_the_results": {"notes": ["Aligned by the mean electrostatic potential, HSE06's valence-band top lies 0.33 eV below r²SCAN+rVV10's, and its conduction-band bottom 0.03 eV above r²SCAN+rVV10's, whose gap is 3.32 eV with the supercell's settings. Unless it is said below, a deep level stays put while those edges move, so its depth changes by that edge's shift.", "The level (+1/0) is shallow: no deeper state of its electron was found by a search that began in PBEsol, and a hydrogen-like model with a calculated band mass of 0.22 free-electron masses binds it by roughly 0.067 eV.", "At a charge of +1, it has 6 Se at 2.66 to 3.13 Å and 3 Mg at 2.93 to 2.99 Å.", "From its element at 0 K, whatever else that would form, it costs 0.68 eV less.", "With the Fermi level less than 2.13 eV above the valence-band top its energy is below zero, so it would form until it had pushed the Fermi level back.", "Only the nearest neighbours are listed, so longer bonds may be left out. HSE06 often makes so wide a gap too narrow, by a few tenths of an eV or, in the widest, by over 2 eV, so levels may lie further from one edge or both than is given, and one just inside the true gap may be missed. The edges' error also passes into the formation energies of charged states, and of those with a shallow or localised carrier.", "The remaining notes are on the crystal's structure and ground state.", "The crystal lies 19 meV per atom above another structure of this formula, a measured one (COD 9008673) in space group Fm-3m."]}, "run_times": {"this_property": ["Our DFT code, r²SCAN single point, 2 runs (4 atoms): 3 s (144 k-points) and 4 s (486 k-points) on 4 vCPUs (AMD EPYC).", "Our DFT code, r²SCAN single point with band energies, 3 runs (4 atoms): from 2 s (144 k-points, bands at 3 k-points) to 5 s (144 k-points, bands at 64 k-points) on 4 vCPUs (AMD EPYC), summing to 10 s.", "Our DFT code, HSE06 single point with band energies (4 atoms, 75 k-points, bands at 1 k-point): 11 s on 16 vCPUs (Intel Xeon).", "Our DFT code, r²SCAN DFPT Γ-point phonons, permittivity and Born charges with their ground state (4 atoms, 144 k-points, 144-point k-mesh for the field's response in a reduced basis): 48 s on 4 vCPUs (AMD EPYC).", "pydefect, finite-size charge corrections, 7 runs: 2 s each on 4 vCPUs (Intel Xeon), summing to 14 s.", "Its runs, timed or not, include those on the perfect crystal, and any on an element, but not those behind its hull of competing phases."]}}